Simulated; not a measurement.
{"formula": "Ru2TaAl", "space_group": "P4/mmm", "property": "optical response and colour of a metal", "method": {"name": "r²SCAN", "program": "dft", "known_error": "In our tests on 21 metals, its reflectance near 633 nm missed the measured one by 4 percentage points in the median, but by 19 to 28 in copper, TiN and AuAl₂, and in an earlier test by 38 in VN."}, "notes": ["The spectrum is that of independent particles, without local fields or spin–orbit coupling. The free electrons' damping isn't calculated, but taken as 0.1 eV. The transitions between bands are smeared by 0.1 eV, and their lifetimes, which would smooth peaks and dips, are left out.", "A reflectance is a flat surface's at normal incidence, and the colour is that of its mirror reflection in daylight. They and ε are means over polarisations. The film is free-standing and has that mean ε, and the sunlight is AM1.5G. The sphere is far smaller than the wavelength, and a value for a range is a mean over photon energy. The dip is the lowest clear local minimum from 390 to 750 nm, and its place is only rough.", "The lowest plasmon is taken as the first energy at which ε₁ rises through zero with an ε₂ under 2, or under 5 if that zero is sharp. The strongest peak of energy loss can lie far higher. Over 8 eV ε₁ often grazes zero, so the plasmon can be many eV wide, and another zero could have counted. Its energy hasn't been tested against measurement."], "values": {"unscreened_plasma_energy_of_free_electrons_eV": 2.43, "least_unscreened_plasma_energy_over_polarisations_eV": 1.96, "polarisation_of_plasmon_and_onset": "along c", "lowest_plasmon_eV": 18.76, "interband_onset_eV": 0.45, "reflectance_percent": {"450 nm": 55, "550 nm": 51, "633 nm": 48, "650 nm": 48}, "permittivity_at_633_nm": {"ε1": 22, "ε2": 17}, "dip_in_reflectance": {"wavelength_nm": 720, "reflectance_percent": 47}, "interband_ε2": {"0.5 eV": 1.8, "0.75 eV": 25, "1 eV": 20, "1.25 eV": 17, "1.5 eV": 18, "2 eV": 17, "3 eV": 28, "5 eV": 13}, "colour_CIELAB": {"L*": 76, "a*": -1, "b*": -4, "C*": 4}, "sunlight_absorbed_by_an_opaque_piece_percent": 49, "daylight_through_a_10_nm_film_percent": 18, "width_of_hyperbolic_range_eV": 0.0, "absorption_of_a_small_sphere_in_water_um2_per_um3": {"400 to 700 nm": 5.9, "700 to 1350 nm": 3.0}, "mean_interband_ε2_from_800_to_2500_nm": 18}, "structure": {"cell": {"a": 4.31, "c": 3.123}, "sites": [["Ru", "2e", 0, 0.5, 0.5], ["Ta", "1a", 0, 0, 0], ["Al", "1c", 0.5, 0.5, 0]], "relaxed_in": "r²SCAN", "starting_structure": "a calculated one from the Open Quantum Materials Database"}, "ground_state": {"method": "r²SCAN", "program": "dft", "energy_above_hull_meV_per_atom": 77, "magnetic_order": "none"}, "notes_on_the_results": {"notes": ["The free electrons' plasma energy is 2.43 eV (2.0 across c and 3.2 along c). The plasmon is given for light polarised along c, where the crystal conducts best. That polarisation's ε₁ first rises through zero at 0.41 eV, but with an ε₂ of 14 that is too damped to count as a plasmon. The lowest zero that is sharp, or has little loss, is the plasmon at 18.76 eV.", "Up to 8 eV, the mean ε₂ of the transitions between bands has local peaks of 25 at 0.8 eV and 30 at 2.9 eV. For light polarised along c, the ε₂ of the transitions between bands first reaches 1 at 0.45 eV. A clear window, in which it stays under 1 just above the plasmon, is looked for only where the plasmon lies under 5 eV.", "At 633 nm, depending on the polarisation, it reflects 51% across c and 42% along c, a contrast of 9 points.", "The absorption of a small sphere of it in water has no strong, clear peak between 0.5 and 5 eV, but rises to 39 μm² per μm³ by 5 eV. The sphere's plasmon needs ε₁ near −3.5 and a small ε₂.", "From 6.35 eV to 6.49 eV, ε₁ is negative for one polarisation and positive for another, and that is the widest of several such stretches. But to count as hyperbolic it has to be larger in size than ε₂ in both, and no such range is 0.05 eV wide. Within that stretch it comes nearest at 6.40 eV, where ε is −4.2 + 8.6i across c and 0.48 + 7.7i along c.", "The remaining notes are on the crystal's structure and ground state.", "The crystal lies 77 meV per atom above another structure of this formula, one from the Materials Project in space group Fm-3m."]}, "run_times": {"this_property": ["r²SCAN single point with independent-particle optics (4 atoms, 980 k-points, 490-point k-mesh for the optics, 59 bands, k·p interpolation between the k-points): 40 s on 4 vCPUs (Intel Xeon)."]}}